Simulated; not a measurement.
{"formula": "Sr2Ir2O7", "space_group": "Imma", "property": "Mössbauer parameters", "of": {"nucleus": "193Ir"}, "method": {"name": "r²SCAN", "program": "dft", "known_error": "These runs use the DFT code's usual PAW data, as the ground state did."}, "notes": ["The hyperfine field rests on the calculated magnetic order, leaves out its orbital and dipolar parts, which can be as large, and isn't given as a value. It has hardly been tested at this nucleus, and may be several times off.", "Spin–orbit coupling is left out, which can move the gradients at and beside Ir. In our tests it moved some heavy elements' by next to nothing, and Bi's in Bi₂Se₃ by over half.", "The gradients are those of the magnetic state, whose order, uneven filling of the orbitals or slight distortion can give a site a gradient or an asymmetry that the structure's symmetry forbids.", "The gradient at Ir depends on how its open d shell is filled, which spin–orbit coupling, left out here, can change. In our tests on four salts of Fe with nearly degenerate d orbitals, the splittings were mostly 1.6 to 3 times too large.", "Where the asymmetry is near 1, the signs and Vzz's axis say little.", "The remaining notes are on the crystal's structure and ground state.", "Without a U, r²SCAN can turn an insulating oxide or halide with moments into a metal.", "The magnetic orders were compared without spin–orbit coupling, which is strong on Ir, and can change which is lowest.", "r²SCAN can give a metal moments that are too large, or that the real one lacks, and can choose the wrong order."], "caution": "The crystal's structure or ground state is in some doubt; see the notes after the results.", "values": {"sites": {"Ir1": {"isomer_shift_mm_per_s": 0.01, "quadrupole_splitting_mm_per_s": 1.2, "Vzz_1e21_V_per_m2": 6.99, "asymmetry": 0.85, "Vzz_axis": "at 51° to its shortest bond (to O)", "contact_hyperfine_field_T": null}, "Ir2": {"isomer_shift_mm_per_s": -0.41, "quadrupole_splitting_mm_per_s": 4.77, "Vzz_1e21_V_per_m2": 29.5, "asymmetry": 0.54, "Vzz_axis": "along b", "contact_hyperfine_field_T": null}}, "mean_isomer_shift_mm_per_s": -0.2}, "structure": {"cell": {"a": 7.356, "b": 10.234, "c": 7.593}, "sites": [["Sr", "4a", 0, 0, 0], ["Sr", "4c", 0.25, 0.25, 0.25], ["Ir", "4b", 0, 0, 0.5], ["Ir", "4d", 0.25, 0.25, 0.75], ["O", "4e", 0, 0.25, 0.8521], ["O", "8h", 0, 0.0928, 0.2827], ["O", "16j", 0.2028, 0.1174, 0.569]], "relaxed_in": "r²SCAN", "starting_structure": "a guess, made by putting other elements into another crystal's structure, and relaxing or resizing it with learned potentials"}, "ground_state": {"method": "r²SCAN", "program": "dft", "energy_above_hull_meV_per_atom": 0, "magnetic_order": "ferrimagnetic"}, "notes_on_the_results": {"notes": ["The parameters are for atoms at rest. Velocities are for the γ ray of 73 keV. The splitting has the sign of eQVzz, for the ground level's tabulated quadrupole moment Q of +751 mb (Stone, IAEA, INDC(NDS)-0833, 2021). A site's number counts its element's sites in the structure's order.", "At Ir1 the calculation gives a contact hyperfine field of −59.1 T, counted as positive along the crystal's net spin moment.", "At Ir2 the calculation gives a contact hyperfine field of +31.9 T, counted as positive along the crystal's net spin moment.", "By Löwdin's projections in the DFT code, Ir1's d orbitals hold 6.70 electrons, and dxy + dx²−y² − (dxz + dyz)/2 − dz² is +0.13, with z along the axis of Vzz; Ir2's d orbitals hold 6.82 electrons, and dxy + dx²−y² − (dxz + dyz)/2 − dz² is +0.34, with z along the axis of Vzz. These counts move charge from anions to cations, so they compare only between sites with like neighbours, and to about 0.03 electron. A positive imbalance makes Vzz more positive, but uneven p orbitals, which aren't counted, often outweigh it.", "The isomer shift is against Ir metal, from the density at the nucleus by a straight line that is fitted to the measured shifts of 7 sites. So few sites make the known error itself unsure, and five of them are complex ions, which we calculated in salts of our own choice.", "The remaining notes are on the crystal's structure and ground state.", "Learned potentials relaxed some other structures of this formula and put them higher, and DFT didn't calculate them, so one may still be lower.", "By the formula's charges, its Ir has four 5d electrons, and in an octahedron spin–orbit coupling usually leaves such an ion with no moment (J = 0). So the real crystal may well have no moments on Ir, and no order of them. In our tests K₂OsBr₆ and Ba₂YIrO₆ kept their moments even with the coupling, though both are really non-magnetic (Warzanowski et al., doi:10.1103/PhysRevB.108.125120, 2023; and Hammerath et al., arXiv:1707.06027, 2017)."]}, "run_times": {"this_property": ["r²SCAN single point with electric field gradients (22 atoms, 9×9×9 k-mesh, spin-polarised): 2.4 min on 16 vCPUs (Intel Xeon).", "r²SCAN single point with electric field gradients on a coarser k-mesh as a check (22 atoms, 7×7×7 k-mesh, spin-polarised): 73 s on 16 vCPUs (Intel Xeon).", "r²SCAN single point (22 atoms, 384 k-points, spin-polarised): 59 s on 16 vCPUs (AMD EPYC).", "Together these used 74 vCPU-minutes."]}}